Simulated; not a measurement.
{"formula": "Nd4Ge3S12", "space_group": "R3c", "property": "relaxed structure and formation energy", "method": {"name": "r²SCAN", "program": "our DFT code", "known_error": "On compounds of trivalent lanthanides with 4f in the core in our tests, it missed measured volumes by 1.5% and five formation enthalpies by 0.1 eV per atom on average. Its competing phases and elements may have used any of our builds. Put on one zero, their energies agreed within 0.13 meV per atom in nine of ten, but about one magnetic run in fifty ended in another state."}, "notes": ["A learned potential took the relaxation's first steps, and DFT finished it. No distortion of lower symmetry was looked for, except any that an order of spins or orbitals brings, so the crystal may be unstable against one.", "The hull is built from a list of measured and predicted phases of these elements, in the same method. Most of those were relaxed by a learned potential and then loosely by DFT, which in a few left the potential's cell as it was.", "A label such as Nd1 counts that element's sites, in the structure's order.", "The formation energy is relative to double hcp Nd, diamond Ge and orthorhombic S₈.", "Our list of phases has no other structure of this formula, so none was compared.", "Nd is calculated as trivalent, with its 4f electrons held in the core, so their moment and levels are left out. Its PAW file is pslibrary's, regenerated with an added f projector that was set by agreement with VASP.", "Holding 4f in the core leaves false steps in formation energy from one lanthanide to the next. The energy above the hull mostly cancels these steps. A frozen 4f shell overstates the lanthanides' contraction. In our r²SCAN tests against measured cells, insulators' volumes were typically 2% too large with Pr or Nd and 1 to 2% too small with Dy to Tm, against 0.5% too large with Y, La or Lu.", "The gap in r²SCAN is usually too narrow, but the 4f levels that are left out, above all Pr's and Tb's, can really lie inside a wide gap, and make the real one narrower still."], "structure": {"cell": {"a": 19.434, "c": 7.998}, "sites": [["Nd", "6a", 0, 0, 0], ["Nd", "18b", 0.0051, 0.2334, 0.2116], ["Ge", "18b", 0.1466, 0.4675, 0.3268], ["S", "18b", 0.0635, 0.3933, 0.526], ["S", "18b", 0.0872, 0.2016, 0.5034], ["S", "18b", 0.1237, 0.0609, 0.25], ["S", "18b", 0.1527, 0.3792, 0.1643]], "relaxed_in": "r²SCAN", "before_relaxation": {"source": "a calculated one from the Materials Project", "space_group": "R3c", "cell": {"a": 19.426, "c": 7.995}, "sites": [["Nd", "6a", 0, 0, 0], ["Nd", "18b", 0.005, 0.2332, 0.2103], ["Ge", "18b", 0.1467, 0.4673, 0.3258], ["S", "18b", 0.0635, 0.3932, 0.525], ["S", "18b", 0.0871, 0.2014, 0.5027], ["S", "18b", 0.1238, 0.061, 0.2498], ["S", "18b", 0.1527, 0.379, 0.1631]]}}, "values": {"formation_energy_eV_per_atom": -1.472, "energy_above_hull_meV_per_atom": 0, "band_gap_eV": 2.38, "gap_is_direct": false, "least_direct_gap_eV": 2.43, "density_g_per_cm3": 4.49, "volume_Å3_per_atom": 22.95, "magnetic_order_without_4f_moments": "none", "dimensions_of_bonding": 3, "is_polar": true, "nearest_neighbours_Å": {"Ge–S": 2.2, "Nd–S": 2.87}, "neighbours": {"Nd1": "9 S (6 at 2.89 and 3 at 3.40 Å)", "Nd2": "9 S (7 at 2.87 to 3.06 and 2 at 3.62 to 3.71 Å) and 1 Ge at 3.67 Å", "Ge": "4 S (2 at 2.20, 1 at 2.21 and 1 at 2.25 Å) [GeS₄ tetrahedron, angles 102 to 125°]", "S1 and S4": "1 Ge at 2.20 to 2.21 Å and 3 Nd (2 at 2.87 to 2.96 and 1 at 3.62 to 3.71 Å)", "S2": "1 Ge at 2.20 Å and 3 Nd (1 at 3.00, 1 at 3.06 and 1 at 3.40 Å)", "S3": "1 Ge at 2.25 Å and 3 Nd (2 at 2.89 and 1 at 2.91 Å)"}, "shortest_distances_of_other_pairs_Å": {"Nd–Nd": 4.0}, "lowest_mixture_of_other_formulas": [{"formula": "Nd2GeS5", "space_group": "P2_1/c", "share_of_atoms": 0.842, "formation_energy_eV_per_atom": -1.665, "structure_is_by_analogy": true}, {"formula": "GeS2", "space_group": "P2_1/c", "share_of_atoms": 0.158, "formation_energy_eV_per_atom": -0.402, "structure_is_from": "the Materials Project"}], "energy_above_that_mixture_meV_per_atom": -6}, "measured": ["Measured: band gap 2.62 eV (trigonal).", "Measured: density 4.59 g/cm³ (rhombohedral, hexagonal axes, calculated from X-ray cell).", "Measured: density 4.606 g/cm³ (trigonal, calculated from X-ray cell).", "Measured: density 4.59 g/cm³ (hexagonal, X-ray density)."], "notes_on_the_results": {"notes": ["Through its 9 S, Nd1 shares faces with 2 Nd, edges with 6 Nd and 3 Ge, and corners with 3 Ge. Through its 9 S, Nd2 shares faces with 2 Nd, edges with 2 Nd and 3 Ge, and corners with 8 Nd and 3 Ge. Through its 4 S, Ge shares edges with 4 Nd, and corners with 4 Nd.", "The relaxed crystal is itself among the listed phases, one from the Materials Project, and the Materials Project or the COD lists a sample in its space group.", "No moments survive from a start with parallel spins.", "The band gap is indirect, from Γ to a point near k = (0, 0.67, 0.05). At their nearest, the two edges' k-points lie 0.25 Å⁻¹ apart. The least direct gap lies at a point near k = (0.33, 0.08, 0). Here k is in the reciprocal axes of the conventional cell."]}, "run_times": {"relaxation_and_ground_state": ["The learned potential PET-OMat, first guess at the structure, which DFT may not use (38 atoms): 13 s on 4 vCPUs (AMD EPYC).", "Our DFT code, r²SCAN single point, 2 runs (38 atoms): 18 s (3×3×3 k-mesh, spin-polarised) and 18 s (54 k-points) on 16 vCPUs (AMD EPYC).", "Our DFT code, r²SCAN relaxation (38 atoms, 3×3×3 k-mesh, 6 steps): 22 s on 16 vCPUs (AMD EPYC).", "Our DFT code, r²SCAN single point with band energies, 3 runs (38 atoms, 3×3×3 k-mesh): from 22 s (bands at 12 k-points) to 38 s (bands at 29 k-points) on 16 vCPUs (AMD EPYC), summing to 92 s.", "Together these used 41 vCPU-minutes."]}}